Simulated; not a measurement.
{"material": "amorphous Sb₃₀Ge₂₆Se₄₄", "family": "selector and phase-change alloys", "design": {"base": "Se", "second": "Sb", "second_percent": 30, "third": "Ge", "third_percent": 26, "fourth": null, "fourth_percent": 0}, "nominal_atomic_percent": {"Ge": 26.0, "Sb": 30.0, "Se": 44.0}, "method": "A learned potential (a NEP) cooled 6 melts of about 100 atoms (starting temperature 1200 K) at 0.7 K/ps, under 0.3 GPa, and another, PET-MAD, annealed them. r²SCAN+rVV10 then relaxed each glass's atoms and volume at 0 K. The melts were cooled under a load, which was chosen to bring six trial glasses near their measured densities. So fast a quench leaves more disorder than a real glass has, and the composition may really crystallise or unmix. The cells were relaxed in r²SCAN+rVV10 at one k-point, without spin, first by VASP and then more tightly by our DFT code, which moved a cell's atoms by up to 0.18 Å. The density, the neighbours, the spectrum and HSE06's levels are our DFT code's, of the cells as it left them. The moduli, the formation energy and any dielectric constant are VASP's, of the cells as VASP had left them. A cell counts as relaxed if no force is over 0.15 eV/Å. A learned potential proposes how the ions follow a strain or a field, and directions in which it slides are pinned. That can leave one cell's modulus a fifth too high. The moduli are Voigt's averages, an upper bound. Neighbours are counted within 0.4 Å of the sum of their covalent radii but not across four-membered rings, and their means are over the atoms. The mean bond length averages each kind of bond's median. The formation energy is from the elements' crystals and molecules, whose runs had their own cutoff and k-meshes, with no correction. The electrons' responses are plain r²SCAN's. The spectrum is our DFT code's, of independent electrons on a 2×2×2 mesh, with the empty bands raised by HSE06's shift. Tauc's line is fitted where α is 100,000 to 400,000 per cm. The index is at 1550 nm, from that spectrum alone. The index leaves out the defects' absorption, below the Tauc gap or under 0.25 eV in r²SCAN. A nearly gapless cell's index can be a fifth from the others'. The gap between a cell's HSE06 levels is left out where its gap at Γ in r²SCAN+rVV10 is under 0.25 eV, as such a cell may have a lower state with spin. In plain r²SCAN the mean gap of the cells whose HSE06 gaps are given is 0.53 eV at Γ, but 0.35 eV on the spectrum's mesh, so a gap at Γ can overstate a cell's band gap.", "check_against_measurements": {"summary": "Against measurements on chalcogenide films and glasses, this method's mean error, and its root-mean-square error in a change, were: density 3% low and 4% (32 cases, and 1 with no value); Young's modulus 14% low and 20% (32 cases); index 7% high and 11% (18 cases); dielectric constant κ 4% high and 24% (8 cases, and 2 with no value); Tauc gap 22% low and 29% (27 cases). Over amorphous materials of all sorts, they were 1% high and 2% for 50 bond lengths, and 1% high and 13% for 53 coordination numbers. Between like materials the Tauc gap did no better than predicting no change. There were too few cases to judge dielectric constant κ. No formation energy or thermal conductivity was compared. The check didn't have our DFT code's relaxation, spectra and levels, so the errors with those are untested.", "properties": {"density": {"bar": "met", "least_change_taken_as_resolved": "10%"}, "Young's modulus": {"bar": "missed, with an error in a change of 20%, against a bar of 13% and 44% for predicting no change", "least_change_taken_as_resolved": "22%"}, "refractive index": {"bar": "missed, with an error in a change of 11%, against a bar of 3.5% and 22% for predicting no change", "least_change_taken_as_resolved": "13%"}, "mean bond length": {"bar": "missed, with an error in a change of 2.7% among films, against a bar of 2% and 22% for predicting no change", "least_change_taken_as_resolved": "4%"}, "mean coordination number": {"bar": "missed, with an error in a change of 13% (15% among films), against a bar of 10% and 69% for predicting no change", "least_change_taken_as_resolved": "17%"}}, "failed": {"Tauc gap, between like materials": "an error in a change of 29%, against a bar of 9% and 24% for predicting no change"}}, "density_g_per_cm3": {"mean": 5.173, "standard_error": 0.024, "cells": 6}, "youngs_modulus_gpa": null, "refractive_index": {"mean": 4.108, "standard_error": 0.087, "cells": 6}, "tauc_gap_ev": {"mean": 0.556, "standard_error": 0.059, "cells": 6}, "mean_coordination": {"mean": 2.897, "standard_error": 0.01, "cells": 6}, "mean_bond_length_angstrom": {"mean": 2.586, "standard_error": 0.002, "cells": 6}, "formation_energy_ev_per_atom": {"mean": -0.083, "standard_error": 0.003, "cells": 6}, "reuss_lower_bound_on_youngs_modulus_gpa": null, "neighbours": {"Ge": {"Ge": {"number": 0.641, "median_distance_angstrom": 2.503}, "Sb": {"number": 0.808, "median_distance_angstrom": 2.706}, "Se": {"number": 2.314, "median_distance_angstrom": 2.422}}, "Sb": {"Ge": {"number": 0.7, "median_distance_angstrom": 2.706}, "Sb": {"number": 1.267, "median_distance_angstrom": 2.913}, "Se": {"number": 1.211, "median_distance_angstrom": 2.638}}, "Se": {"Ge": {"number": 1.367, "median_distance_angstrom": 2.422}, "Sb": {"number": 0.826, "median_distance_angstrom": 2.638}}}, "spectrum": {"note": "Near and below the gap it includes the defect states that so fast a quench leaves. There one cell's transition can dominate, and so coarse a mesh can exaggerate it. Points that those lowest transitions dominate are left out.", "photon_energy_ev": [0.1, 1.1, 1.6, 2.1, 2.6, 3.1, 3.6], "epsilon_2": [0.0, 5.974, 8.679, 10.511, 12.477, 13.46, 13.567]}, "each_cells_hse06_gap_between_levels_at_gamma_ev": [0.774, null, 1.11, 0.608, 0.632, 0.611], "hse06_shift_of_the_spectrum_ev": 0.287, "each_cells_refractive_index": [4.052, 4.43, 3.99, 3.826, 4.1, 4.271], "notes_on_the_results": {"why_null": "Values of youngs_modulus_gpa and reuss_lower_bound_on_youngs_modulus_gpa that aren't known to be sound are left out.", "remarks": ["Cell 1 gave no response to a field. As VASP had left it, its ε∞ was very uneven or far too large, as a level in the gap can make it, and is left out.", "Cell 2 gave no response to a field. As VASP had left it, its gap in r²SCAN is under 0.25 eV, which is too narrow for a finite field.", "Cell 4 gave no response to a field. As VASP had left it, its gap in r²SCAN is under 0.25 eV on the spectrum's finer mesh, which is too narrow for a finite field, and its response is left out.", "HSE06's highest filled and lowest empty levels at Γ may be a defect's.", "HSE06's shift is how much further apart it puts the six levels on each side of the gap, on average, than r²SCAN does.", "Tauc's line is fitted to the cells' mean r²SCAN spectrum of independent electrons, raised by HSE06's shift, where α is 100,000 to 400,000 cm⁻¹.", "The cells that have a spectrum have a mean density of 5.173 g/cm³.", "These cells' mean spectrum absorbs at the index's wavelength (α is about 30,000 cm⁻¹), so that figure is the real part."]}, "run_times": ["melt and quench on a learned NEP in LAMMPS, and an anneal on PET-MAD-S 1.6, 6 runs (100 atoms): 958 to 1,286 s each on 4 vCPUs (AMD EPYC).", "r²SCAN+rVV10 relaxation in our DFT code, 6 runs (100 atoms): 54 to 129 s each on 8 vCPUs (AMD EPYC).", "r²SCAN optical spectrum and HSE06 levels in our DFT code, 6 runs (100 atoms): 97 to 196 s each on 16 vCPUs (AMD EPYC, Intel Xeon)."]}